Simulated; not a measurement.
{"formula": "MoNiP2", "space_group": "Pnma", "property": "electric field gradients and quadrupole couplings", "method": {"name": "r²SCAN", "program": "our DFT code", "known_error": "In our tests on 74 crystals, 83 quadrupole couplings of various elements lay typically 10% from the measured ones, and within 25% four times in five, though small ones can be far off."}, "notes": ["The gradients are for atoms at rest. Vzz is the tensor's principal value of largest size. A coupling is the size of eQVzz/h, for the isotope's tabulated quadrupole moment Q (Stone, IAEA, INDC(NDS)-0833, 2021). A site's number counts its element's sites in the structure's order.", "The gradient at Ni is less sure than the known error says. In our repeats of gradients over 0.3 × 10²¹ V/m² that passed our other checks, our DFT code's and VASP's sizes differed by over a quarter at 17 of 48 sites of Ni and 12 of 44 of Ir, against 4% of all others."], "caution": "Some of these results are doubtful; see the notes after them.", "structure": {"cell": {"a": 5.468, "b": 3.216, "c": 11.863}, "sites": [["Mo", "4c", 0.0136, 0.25, 0.167], ["Ni", "4c", 0.0218, 0.25, 0.4135], ["P", "4c", 0.1431, 0.25, 0.6934], ["P", "4c", 0.1951, 0.25, 0.9659]], "relaxed_in": "r²SCAN", "starting_structure": "a calculated one from the Alexandria database"}, "values": {"sites": {"Mo": {"Vzz_1e21_V_per_m2": 4.5, "asymmetry": 0.73, "Vzz_axis": "along b", "isotope": "95Mo", "quadrupole_coupling_size_MHz": 2.39, "highest_NQR_line_MHz": 0.661}, "Ni": {"Vzz_1e21_V_per_m2": -3.14, "asymmetry": 0.57, "isotope": "61Ni", "quadrupole_coupling_size_MHz": 12.3, "highest_NQR_line_MHz": 6.48}, "P1": {"Vzz_1e21_V_per_m2": -1.15, "asymmetry": 0.72}, "P2": {"Vzz_1e21_V_per_m2": -3.24, "asymmetry": 0.82}}}, "ground_state": {"method": "r²SCAN", "program": "our DFT code", "energy_above_hull_meV_per_atom": 91, "magnetic_order": "none"}, "notes_on_the_results": {"notes": ["By Löwdin's projections, Mo's d orbitals hold 5.49 electrons, and dxy + dx²−y² − (dxz + dyz)/2 − dz² is +0.23, with z along the axis of Vzz. These counts move charge from anions to cations, so they compare only between sites with like neighbours, and to about 0.03 electron. A positive imbalance makes Vzz more positive, but uneven p orbitals, which aren't counted, often outweigh it.", "At Ni, P1 and P2, a coarser mesh of k-points may change the gradient by up to a quarter, or by 0.04 × 10²¹ V/m² where it is small.", "Where the asymmetry is near 1, Vzz's sign and axis say little.", "The remaining notes are on the crystal's structure and ground state.", "The crystal lies 91 meV per atom above another structure of this formula, one from the Materials Project in space group P6_3/mmc."]}, "run_times": {"this_property": ["Our DFT code, r²SCAN single point with electric field gradients, 2 runs (16 atoms): 17 s (396 k-points) and 29 s (936 k-points) on 16 vCPUs (Intel Xeon).", "Our DFT code, r²SCAN single point (16 atoms, 396 k-points): 20 s on 16 vCPUs (Intel Xeon).", "Together these used 18 vCPU-minutes."]}}